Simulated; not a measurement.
{"subject": "Segregation of W in place of Ni to the (110) twin boundary of NiSi (MnP type)", "series": ["Guests in place of Ni at the (110) twin boundary of NiSi (MnP type), in which the guest changes", "W in place of Ni at the grain boundaries of NiSi (MnP type), in which the boundary changes"], "method": "Plane-wave PAW r²SCAN, at a cutoff of 480 eV, with no spin–orbit coupling, zero-point energy or entropy. The periodic cell has 144 sites and one guest for every 0.68 nm² of the boundary, 8.3 Å from its images. Its size is fixed, and its second boundary, whose atoms are held, is 12.5 Å away. The learned potential PET-MAD proposed forms at the boundary from 42 starts. r²SCAN relaxed 5 of those forms, mostly the likeliest to be lowest. The perfect crystal, in a cell of 96 sites, was searched likewise. Throughout, the perfect crystal included, the guest replaces one Ni atom. It may prefer another sort of site, which isn't compared here. A guest beside a vacancy wasn't tried, and a large one may lie lower there. Relaxations ran to 0.015 eV/Å, looser than the program's default, on 6 k-points with a Gaussian smearing of 0.25 eV. Each energy is a single point on 36 k-points, at a smearing of 0.15 eV, with a search for lower electronic states, extrapolated to no smearing. In those the program solves a few k-points and interpolates to the rest, which isn't its default, and the search's trials take a coarser mesh. The other cells' meshes are about as dense. The other methods are such single points on r²SCAN's lowest structures, scaled to their own volume of NiSi: PBEsol (360 eV, lengths × 0.9978) and RPBE (360 eV, lengths × 1.0162). Neighbours are an element's atoms up to 1.25 times as far as its nearest. A segregation energy is a form's energy less that of the guest's lowest form in the perfect crystal, so a negative one means that the boundary binds it. Whether the guest would dissolve or precipitate isn't tested.", "known_errors": "In our tests on 6 cases in conducting compounds, twice the area moved the lowest segregation energy by 0.03 eV on average (3% of the mean size, and at most 0.05 eV), and the change in the work of separation by 0.02 eV on average (2% of the mean size, and at most 0.03 eV). Harder searches on other potentials found a form over 0.05 eV lower, in the bulk or at the boundary, in 1 of 20 random cases, and on the faces in 1 of 20. The wider cells were of NiAl, RuAl and TiN, the searches were in those, ZrN and TaN, and neither had a silicide or an antisite.", "lab_check": "Too few measurements could be compared to pass or fail our segregation energies in conducting compounds. Against the only one, a loosely measured free energy in NiAl, r²SCAN bound the guest too strongly, by 438% of the measured size.", "clean_boundary": {"method": "r²SCAN", "crystal": "MnP type", "disorientation_deg": 66.63, "energy_J_m2": 0.647, "excess_volume_A": -0.05, "work_of_separation_J_m2": 3.24, "roomiest_hole_radius_A": 1.94, "roomiest_hole_radius_in_the_bulk_A": 1.93, "repeat_in_coincidence_cells": 1, "found_by": "A search of 999 trials on interatomic potentials, ranked by the learned PET-MAD, varied the grains' slide, the boundary's number of atoms and its repeat, at the crystal's composition. r²SCAN relaxed the lowest candidates, and this is the lowest of those that ended soundly, or the simplest that ties with it."}, "in_the_perfect_crystal": [{"form": "in place of Ni", "r²SCAN": {"site_without_the_guest": {"neighbours": "6 Si at a mean 2.34 Å and 4 Ni at a mean 2.67 Å", "Voronoi_volume_A3": 11.5}, "guest_to_neighbours_A": {"Si": [2.36, 2.45, 2.45, 2.46, 2.46, 2.5], "Ni": [2.69, 2.69, 2.7, 2.78, 3.26, 3.26]}, "guest_Voronoi_volume_A3": 12.8, "largest_move_of_the_host_A": 0.16, "guest_Bader_charge_e": 0.13}}], "at_the_boundary": [{"form": "in place of Ni, 1.3 Å from the plane", "such_places_per_nm2": 5.88, "r²SCAN": {"site_without_the_guest": {"neighbours": "6 Si at a mean 2.38 Å and 5 Ni at a mean 2.66 Å", "Voronoi_volume_A3": 11.4}, "guest_to_neighbours_A": {"Si": [2.4, 2.44, 2.45, 2.46, 2.51, 2.6], "Ni": [2.61, 2.71, 2.73, 2.77, 2.8]}, "guest_Voronoi_volume_A3": 12.6, "largest_move_of_the_host_A": 0.23, "guest_Bader_charge_e": 0.21, "segregation_energy_eV": -0.42}}, {"form": "in place of Ni, 1.3 Å from the plane (the roomiest site)", "such_places_per_nm2": 5.88, "r²SCAN": {"site_without_the_guest": {"neighbours": "6 Si at a mean 2.39 Å and 5 Ni at a mean 2.69 Å", "Voronoi_volume_A3": 11.8}, "guest_off_that_site_A": 0.42, "guest_to_neighbours_A": {"Si": [2.44, 2.44, 2.46, 2.48, 2.48, 2.7, 2.71], "Ni": [2.61, 2.73, 2.79, 2.8, 3.15, 3.17]}, "guest_Voronoi_volume_A3": 12.9, "largest_move_of_the_host_A": 0.3, "guest_Bader_charge_e": 0.2, "segregation_energy_eV": -0.34}}, {"form": "in place of Ni, 2.9 Å from the plane", "such_places_per_nm2": 5.88, "r²SCAN": {"site_without_the_guest": {"neighbours": "6 Si at a mean 2.34 Å and 5 Ni at a mean 2.79 Å", "Voronoi_volume_A3": 11.5}, "guest_to_neighbours_A": {"Si": [2.39, 2.43, 2.45, 2.49, 2.51, 2.51], "Ni": [2.61, 2.72, 2.72, 2.75, 3.02]}, "guest_Voronoi_volume_A3": 12.7, "largest_move_of_the_host_A": 0.23, "guest_Bader_charge_e": 0.17, "segregation_energy_eV": -0.25}}, {"form": "in place of Ni, 2.7 Å from the plane", "such_places_per_nm2": 5.88, "r²SCAN": {"site_without_the_guest": {"neighbours": "6 Si at a mean 2.34 Å and 5 Ni at a mean 2.81 Å", "Voronoi_volume_A3": 11.6}, "guest_to_neighbours_A": {"Si": [2.37, 2.43, 2.45, 2.49, 2.51, 2.51], "Ni": [2.7, 2.73, 2.74, 2.83, 3.08]}, "guest_Voronoi_volume_A3": 13.0, "largest_move_of_the_host_A": 0.22, "guest_Bader_charge_e": 0.16, "segregation_energy_eV": -0.21}}, {"form": "in place of Ni, on the plane (the tightest site)", "such_places_per_nm2": 5.88, "r²SCAN": {"site_without_the_guest": {"neighbours": "6 Si at a mean 2.32 Å and 5 Ni at a mean 2.78 Å", "Voronoi_volume_A3": 11.2}, "guest_to_neighbours_A": {"Si": [2.4, 2.43, 2.45, 2.46, 2.47, 2.48], "Ni": [2.63, 2.65, 2.76, 2.76, 3.13]}, "guest_Voronoi_volume_A3": 12.6, "largest_move_of_the_host_A": 0.22, "guest_Bader_charge_e": 0.08, "segregation_energy_eV": -0.12}}], "lowest_form": {"segregation_energy_eV": {"r²SCAN": -0.42, "PBEsol": -0.41, "RPBE": -0.4}, "agreement": "The methods agree on the sign. In r²SCAN, PBEsol and RPBE the boundary binds the guest. They span 0.02 eV, or 5% of the largest."}, "cohesion": {"method": "The cell is parted at a cut whose work is within 3% of the least that was found for the clean boundary, by 13 Å of vacuum, with a dipole correction, and relaxed. The change in the work of separation is the guest's energy on the faces less that in its lowest form at the boundary (Rice and Wang's measure), so a positive one strengthens it and a negative one embrittles it. This is ideal brittle parting, with no plasticity, and it matters only as far as the guest gathers there. r²SCAN relaxed 5 of the potential's forms on the faces.", "lab_check": "Too few measurements could be compared to pass or fail our changes to cohesion in conducting compounds. r²SCAN had the right sign for 0 of 2 guests that mechanical tests find to strengthen NiAl's boundaries, or for 2 of 2 with the guest left where the cut finds it. No other compound was checked.", "doubts": ["Some of these results are doubtful; see the notes after them."], "with_the_guest_in_its_lowest_form_on_or_just_under_either_face": {"form": "in place of Ni, 1.1 Å beneath the outermost plane of a face that ends in Ni and Si", "r²SCAN": {"site_without_the_guest": {"neighbours": "6 Si at a mean 2.40 Å and 4 Ni at a mean 2.66 Å", "Voronoi_volume_A3": 13.0}, "guest_off_that_site_A": 0.41, "guest_to_neighbours_A": {"Si": [2.45, 2.46, 2.47, 2.48, 2.51, 2.66], "Ni": [2.57, 2.62, 2.86, 3.06, 3.18]}, "guest_Voronoi_volume_A3": 15.7, "largest_move_of_the_host_A": 0.22, "guest_Bader_charge_e": 0.23, "change_in_work_function_eV": -0.04, "segregation_energy_eV": -0.39}, "change_in_work_of_separation_eV_per_guest": {"r²SCAN": 0.02, "PBEsol": 0.01, "RPBE": 0.16}, "at_this_coverage": {"r²SCAN": {"J_m2": 0.0, "percent_of_the_clean_work": 0.1}}, "agreement": "In RPBE it raises the work of separation of the boundary. In r²SCAN and PBEsol the value is within 0.05 eV of zero. They span 0.15 eV, or 94% of the largest."}, "with_the_guest_left_where_that_cut_finds_it": "That cut misses the guest, which stays 1.1 Å under a face.", "notes_on_the_results": {"doubts": ["So its faces are metastable, and the value of a guest that disturbs them is unsure by up to about 0.3 eV."]}}, "structure": {"about": "The lowest form at the boundary, relaxed in r²SCAN, in Å, from the guest outwards. The boundary is normal to z.", "cell": [[5.569, 6.108, 0.0], [-5.569, 6.108, 0.0], [0.0, 0.0, 25.082]], "atoms": "W 0.00 0.00 0.00; Si -1.48 -1.55 -1.08; Si 2.33 0.68 0.27; Si -0.46 2.31 -0.69; Si 1.57 -1.75 0.75; Si 1.47 0.03 -2.04; Si -1.32 1.40 1.75; Ni -2.04 -0.92 1.33; Ni 0.86 2.22 1.29; Ni 0.15 -0.06 2.72; Ni -2.01 0.83 -1.71; Ni 0.79 -2.18 -1.57; Si -0.43 -2.26 2.15; Si -3.24 0.68 0.24; Ni 0.17 1.73 -2.88; Ni -2.61 2.86 -0.13; Ni 3.65 -0.85 1.29; Si -0.43 -3.89 -0.70; Si 2.34 -0.77 3.17; Si -0.46 -2.08 -3.48; Ni 3.65 0.79 -1.66; Ni 2.97 2.84 -0.08; Si -1.35 0.34 -3.88; Si 1.44 1.66 3.52; Si 2.37 2.52 -2.42; Ni 0.85 -3.95 1.22; Ni -2.66 -1.36 -3.02; Ni 0.87 3.96 -1.52; Ni 2.96 -1.35 -2.98; Ni 0.85 -0.38 -4.32; Si -0.48 3.80 2.25; Si 4.19 -1.47 -0.99; Ni -1.95 0.95 4.02; Si -3.25 -0.77 3.22; Si -4.17 0.08 -2.07; Si 1.47 4.38 0.81; Ni 0.84 -2.20 4.11; Ni -2.61 -3.03 2.60; Si 4.26 1.39 1.66; Ni -2.66 3.08 2.57; Si 2.31 -3.56 -2.45; Si -0.46 -0.49 4.94; Ni 0.13 -4.32 -2.95; Si -0.42 4.01 -3.43; Si 1.40 1.88 -4.83; Ni -5.42 -0.03 -0.10; Ni -1.95 2.60 -4.34; Ni 3.64 0.96 3.99; Si -1.36 -2.93 4.52; Si -1.39 3.18 4.54; Ni 0.16 1.75 5.45; Si 4.22 0.36 -3.88; Ni 0.83 3.92 4.16; Si 1.40 -4.49 3.50; Ni -1.96 -3.50 -4.39; Ni -5.40 -0.12 2.60; Si 2.36 -1.79 -5.24; Ni -2.63 -1.23 5.44; Si -0.43 -0.24 -6.23; Ni 0.16 -2.50 -5.75; Ni 2.93 -1.22 5.42; Ni -2.63 0.49 -5.79; Ni -4.73 -0.38 -4.32; Si -3.23 -1.78 -5.26; Si 2.35 1.03 5.92; Ni 2.94 0.49 -5.78; Si 1.42 -4.22 -4.86; Ni 0.15 3.60 -5.73; Si -3.24 1.03 5.92; Ni 0.84 -0.39 6.85; Ni 0.15 -4.34 5.45; Si 1.43 -2.64 6.34; Si 5.12 -0.46 4.91; Si -1.35 2.19 -6.65; Ni 0.84 1.47 -7.11; Si 1.43 3.45 6.36; Si -1.35 -1.12 7.34; Ni -1.95 2.72 6.79; Ni -1.95 -1.66 -7.15; Ni -1.94 -3.38 6.80; Si -0.43 1.32 7.72; Si -1.35 -3.92 -6.67; Si 5.14 -0.24 -6.23; Si 1.43 -2.42 -7.68; Ni 3.62 -1.66 -7.15; Ni -4.74 -0.40 6.84; Si 2.38 0.06 -8.04; Ni 0.17 -0.68 -8.45; Si 4.21 -1.12 7.33; Ni 0.84 -4.64 -7.12; Ni 0.16 -2.53 8.26; Si 1.42 3.69 -7.68; Ni -2.63 0.59 8.21; Si -3.19 0.06 -8.04; Ni 2.94 0.59 8.21; Ni 0.15 3.58 8.26; Si -0.43 -4.80 7.71; Si -0.40 1.61 -9.07; Ni -2.63 2.29 -8.58; Si 1.44 -0.84 9.14; Ni 2.93 2.29 -8.58; Si 2.35 2.84 8.70; Si 2.35 -3.26 8.70; Si -1.34 -2.11 -9.38; Ni 0.84 1.42 9.62; Ni -1.94 -1.56 9.59; Ni 0.17 5.43 -8.45; Si -4.13 -0.84 9.13; Si -0.40 -4.49 -9.07; Ni -1.90 0.15 -9.97; Si -1.35 0.66 10.15; Si -1.34 4.00 -9.38; Ni 3.63 -1.56 9.59; Ni 0.82 -2.75 -10.00; Si 1.52 -0.57 -10.34; Ni 0.82 3.36 -10.00; Ni 3.67 0.15 -9.97; Ni 0.84 -4.69 9.62; Si -0.41 -2.98 10.51; Si -0.41 3.13 10.51; Si 4.22 0.66 10.15; Ni 0.15 -0.75 11.05; Si -4.05 -0.57 -10.34; Si 2.32 1.84 -10.90; Ni 0.19 1.01 -11.31; Ni -2.62 2.39 10.92; Si -3.25 1.84 -10.90; Ni 2.95 2.39 10.92; Ni -2.60 -2.04 -11.30; Si -0.47 -1.21 -11.72; Ni 2.97 -2.04 -11.30; Si 2.38 -1.44 11.54; Si 1.45 0.95 11.84; Si -3.19 -1.44 11.54; Ni 0.15 5.36 11.05; Ni 0.19 -5.10 -11.31; Si -4.12 0.95 11.84; Si -1.27 2.49 -12.28; Ni -1.96 0.31 12.47; Si -0.47 4.90 -11.72; Ni 0.88 -2.90 12.44; Si -1.27 -3.62 -12.28; Ni 0.88 3.21 12.44; Ni 3.61 0.31 12.47"}, "run_times": ["relaxations with the learned potential PET-MAD, which propose the guest's sites, 3 runs (96 to 144 atoms): 109 to 239 s each on 16 vCPUs (AMD EPYC, Intel Xeon).", "r²SCAN relaxation, 19 runs (96 to 144 atoms): 98 to 804 s each on 8 vCPUs (AMD EPYC).", "r²SCAN single point, with a search for lower electronic states, in the DFT code, 2 runs (96 atoms): 336 to 572 s each on 8 vCPUs (AMD EPYC, Intel Xeon).", "PBEsol stresses of the perfect crystal, for its lattice, in the DFT code (8 atoms): 54 s on 16 vCPUs (AMD EPYC).", "PBEsol single point, with a search for lower electronic states, in the DFT code, 2 runs (96 atoms): 165 to 269 s each on 8 vCPUs (AMD EPYC).", "RPBE stresses of the perfect crystal, for its lattice, in the DFT code (8 atoms): 49 s on 16 vCPUs (AMD EPYC).", "RPBE single point, with a search for lower electronic states, in the DFT code, 2 runs (96 atoms): 156 to 274 s each on 8 vCPUs (AMD EPYC).", "r²SCAN single point, with a search for lower electronic states, in the DFT code, 8 runs (144 atoms): 34 to 61 s each on one H200.", "PBEsol single point, with a search for lower electronic states, in the DFT code, 3 runs (144 atoms): 20 to 34 s each on one H100.", "RPBE single point, with a search for lower electronic states, in the DFT code, 3 runs (144 atoms): 21 to 26 s each on one H200.", "RPBE single point, with a search for lower electronic states, in the DFT code, 2 runs (144 atoms): 23 to 26 s each on one H100.", "r²SCAN single point, with a search for lower electronic states, in the DFT code (144 atoms): 649 s on 16 vCPUs (AMD EPYC).", "r²SCAN single point, with a search for lower electronic states, in the DFT code (144 atoms): 59 s on one H100.", "PBEsol single point, with a search for lower electronic states, in the DFT code, 2 runs (144 atoms): 25 to 30 s each on one H200."]}